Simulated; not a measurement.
{"formula": "CsRbYb2Bi2", "space_group": "P4mm", "property": "band gap", "method": {"name": "HSE06, without phonons or spin–orbit coupling, but for the values that name the coupling", "program": "dft", "known_error": "In our tests on two compounds of divalent ytterbium, HSE06's gap without spin–orbit coupling was 0.3 and 0.85 eV narrower than the measured one."}, "notes": ["HSE06's band edges were sought on its k-mesh, at points where the ground state's bands lie at or near their edges, and where its own levels pointed to a narrower gap. So a place that symmetry doesn't fix is usually taken from those bands, and is only rough.", "The change that spin–orbit coupling makes to the gap is from HSE06 made self-consistent with it.", "HSE06 puts ytterbium's filled 4f levels too high, so a gap that starts from them is too narrow, and far too narrow with the coupling.", "Coordinates of k are in the reciprocal axes of the conventional cell.", "The remaining notes are on the crystal's structure and ground state.", "r²SCAN binds trivalent Yb too weakly, by about 0.6 eV for each Yb atom beyond its usual error, and divalent YbCl₂ by 0.4, in our tests against measurement.", "r²SCAN puts ytterbium's filled 4f states too high, so the real gap may be much wider than r²SCAN's."], "structure": {"cell": {"a": 5.376, "c": 8.826}, "sites": [["Cs", "1a", 0, 0, 0], ["Rb", "1b", 0.5, 0.5, 0.2726], ["Yb", "2c", 0.5, 0, 0.6337], ["Bi", "1a", 0, 0, 0.438], ["Bi", "1b", 0.5, 0.5, 0.831]], "relaxed_in": "r²SCAN+rVV10", "starting_structure": "a calculated one from the Open Quantum Materials Database"}, "values": {"band_gap_eV": 1.31, "gap_type": "indirect", "valence_top_at": "near k = (0.2, 0.2, 0)", "conduction_bottom_at": "Γ", "least_direct_gap_eV": 1.39, "least_direct_gap_at": "Γ", "band_gap_with_spin_orbit_eV": 0.89, "gap_type_with_spin_orbit": "direct, or nearly so", "least_direct_gap_with_spin_orbit_eV": 0.89}, "ground_state": {"method": "r²SCAN+rVV10", "program": "dft", "energy_above_hull_meV_per_atom": 3, "band_gap_eV": 0.16, "band_gap_with_spin_orbit_eV": 0.0, "magnetic_order": "none"}, "notes_on_the_results": {"notes": ["The remaining notes are on the crystal's structure and ground state.", "Spin–orbit coupling takes the ground state's density of states at the Fermi level from 0.00 to 4.57 per eV per atom."]}, "run_times": {"this_property": ["HSE06 single point with band energies (6 atoms, 75 k-points, bands at 5 k-points): 1.9 min on 16 vCPUs (Intel Xeon).", "HSE06 single point (6 atoms, 32 k-points): 23 s on 16 vCPUs (AMD EPYC).", "HSE06+SOC single point with band energies, 2 runs (6 atoms, 75 k-points): 4.0 min (bands at 1 k-point) and 17 min (bands at 5 k-points) on 32 vCPUs (Intel Xeon).", "Together these used 12 vCPU-hours."]}}